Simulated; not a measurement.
{"formula": "CrCoSi", "space_group": "Pnma", "property": "band gap and magnetic moments under pressure", "method": {"name": "r²SCAN, from cells of slightly less and more volume with the shape and atoms relaxed, at 0 K", "program": "dft", "known_error": "In our tests of r²SCAN on nine mostly stiff crystals without moments, the gap's dE/d ln V was on average 1.0 eV from the measured one and its dE/dP 7 meV per GPa, though a soft crystal's error per GPa can be many times that, and those tests say nothing of a magnet's slopes."}, "notes": ["The remaining notes are on the crystal's structure and ground state.", "In an intermetallic compound, boride, carbide or silicide of a transition metal, the gap in r²SCAN can be too wide as well as too narrow.", "r²SCAN can choose the wrong magnetic order, or give one to a crystal that really has none."], "structure": {"cell": {"a": 5.824, "b": 3.672, "c": 6.71}, "sites": [["Cr", "4c", 0.0205, 0.25, 0.1838], ["Co", "4c", 0.1485, 0.25, 0.5598], ["Si", "4c", 0.2715, 0.25, 0.877]], "relaxed_in": "r²SCAN", "starting_structure": "a calculated one from the Materials Project"}, "values": {"gap_slope_with_pressure_meV_per_GPa": 15.1, "gap_slope_with_log_volume_eV": -2.52, "least_direct_gap_slope_with_log_volume_eV": -3.12, "log_moment_slope_with_log_volume": 1.43, "hydrostatic_bulk_modulus_GPa": 167}, "ground_state": {"method": "r²SCAN", "program": "dft", "energy_above_hull_meV_per_atom": 0, "band_gap_eV": 0.36, "magnetic_order": "antiferromagnetic"}, "notes_on_the_results": {"notes": ["With 1% less and more volume (steps of 0.01 in ln V), and the shape and atoms relaxed, in the same magnetic order, the pressure changes by +1.71 and −1.63 GPa, which is a bulk modulus of 167 GPa. Each 1% of volume changes a by 0.44%, b by 0.30% and c by 0.26%.", "The r²SCAN gap changes by +25 meV when squeezed and by −25 meV when stretched, so dE/d ln V is −2.52 eV and dE/dP is 15.1 meV per GPa.", "The least direct gap changes by +32 meV when squeezed and by −31 meV when stretched, so its dE/d ln V is −3.12 eV and its dE/dP is 18.7 meV per GPa.", "The integral of the spin density's size, which is 1.19 μB per atom, changes by −1.43% when squeezed and by +1.43% when stretched, so d ln m/d ln V is 1.43."]}, "run_times": {"this_property": ["r²SCAN relaxation in a fixed cell, 6 runs (12 atoms, 280 k-points, spin-polarised): from 15 s (1 step) to 38 s (4 steps) on 16 vCPUs (AMD EPYC), summing to 2.5 min.", "r²SCAN single point with band energies, 3 runs (12 atoms, 280 k-points, bands at 59 k-points, spin-polarised): 24 to 31 s each on 16 vCPUs, summing to 81 s.", "Together these used 62 vCPU-minutes."]}}